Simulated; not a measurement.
{"step": "a step that breaks N11–H287, Al183–H286, Al195–O237, Al208–H286 and Al220–O282 and forms N11–Al251, Al183–H287, Al208–H287 and O237–H286, which the search gave in place of H in the O vacancy + H on a nearby anion → the vacancy + H₂, in a cell of charge +2", "site": "a vacancy of O", "place": "1.1 Å into the amorphous Al₂O₃ from interface 2, the N face, (000-1), of GaN under Al₂O₃", "stack": "Al₂O₃ on GaN(0001)", "model": "The clean cell has 285 atoms and is 11.5 × 11.5 Å in the plane. It repeats 13 Å of GaN and 11 Å of amorphous Al₂O₃, with no vacuum. The cell is a periodic stack of 13 Å of GaN(0001), at its own r²SCAN lattice in the plane, and 11 Å of amorphous Al₂O₃, of about 3.2 g/cm³. The channel's two faces have 14 Ga–O, 12 N–Al, 3 N–H and 1 Ga–H bonds. The film has just enough oxygen to close every shell. The learned potentials NEP89 and PET-MAD melted the film and cooled it over about 110 ps, with restraints that kept the faces' chosen bonds, the layers and a small dipole, and hindered its crystallising. It was chosen from several such quenches for a clean gap and a weak field in the channel, in r²SCAN. r²SCAN made and undid 24 defects in it, to let it settle, and relaxed its atoms and its period. A real interface has many local structures, and this is only one model. The disorder of so small a cell leaves a built-in field of about 0.9 V/nm in the film, in HSE06, which shifts its levels with depth. The Al₂O₃ has partly ordered, following the crystal, with its O in five planes, so it is no true glass, though its band edges are taken as the glass's.", "method": "Plane-wave PAW DFT in our DFT code, with waves that fade out about a cutoff of 510 eV and end at 561, the one k-point (¼, ¼, ¼) and 0.01 eV of Gaussian smearing. A model of springs sketched routes for this step, with its possible partners and the sides from which they meet. PET-MAD and another learned potential followed those, and proposed 8 routes. The meta-GGA r²SCAN took a single point at each one's top, and relaxed the ends of each, with all atoms free in a fixed lattice. It ran a climbing-image nudged elastic band of five inner images on 3 of them, and the one with about the lowest top is given, with a preference for the named bonds and for low ends. The screened hybrid HSE06 then relaxed that route's ends and band again. The values in the double range-separated hybrid HISS are single points on HSE06's structures. A charge's periodic images are removed by this study's own solution of Komsa and Pasquarello's model for layered dielectrics. A band edge is the bulk's in the same functional, lined up by the potential in its layer. Every functional's start, top and end were solved with a search for lower electronic states. This is one step at one site of one model, and another mechanism can be lower. The energies have no vibrations, tunnelling or temperature.", "known_errors": "Against 10 measured activation energies of H₂'s reaction with dangling bonds and of the H's loss, with zero-point terms, HSE06 was 0.35 eV off on average (16% of their size). That missed our marks, but beat predicting no change between like cases. The others' mean misses were: HISS 0.36 eV (17%), r²SCAN 0.39 eV (18%). At the Si and Ge of a channel, its barriers counted from H₂ in the gas were on average 0.33 eV too low (21%), and its energies to free an H atom 0.48 eV too high (18%). Some of the measured barriers count from H₂ dissolved in the oxide, which could move that first error by 0.1 eV (6%) either way. Those are all in Si, SiGe, SiC or SiO₂, and no other material's, passivant's or step's energy was checked. In 162 cases drawn at random, a wider search from another seed found a top over 0.1 eV lower in r²SCAN for 11, by up to 1.05 eV (65% of its barrier). In 124 cases, VASP's r²SCAN barrier on the same structures differed by 0.01 eV on average (0.9%).", "notes": ["The path was begun for the named step, so a more direct one between these ends can be much lower.", "In HSE06 and r²SCAN the step between the relaxed ends differs from its name, as O237–H286 also forms and H286–H287 is parted at both ends."], "conventions": "The reaction energy is the end's less the start's. Each is this route's own local minimum, with the reactants or the products side by side, and their lowest form can lie well under it. Atoms keep their numbers in the clean stack, but for added ones and the site's own H, which follow those, and z runs across the layers. Each near atom is given in one periodic image, so a bond may cross the cell's edge. An IAO charge is an atom's charge in our DFT code's intrinsic atomic orbitals. This thin cell's gap is wider than the bulk's, so it can hold a carrier on atoms that it would leave in a thick layer.", "bonds_in_HSE06": {"broken": ["N11–H287", "Al183–H286", "Al195–O237", "Al208–H286", "Al220–O282"], "formed": ["N11–Al251", "Al183–H287", "Al208–H287", "O237–H286"]}, "reverse_barrier_eV": {"HSE06": 1.44, "HISS": 1.64}, "reaction_energy_eV": {"HSE06": -0.17, "HISS": -0.13, "r²SCAN": -0.15}, "agreement_of_the_functionals": {"spread_of_the_barrier": "0.32 eV, or 25% of HSE06's barrier", "all_give_the_reaction_energy_one_sign": true}, "paths": {"HSE06": {"distance_along_it_angstrom": [0.0, 1.56, 3.19, 4.47, 5.61, 6.82, 8.09], "uncorrected_energy_eV": [0.0, 0.14, 1.42, 1.0, 0.09, -0.07, -0.15], "lengths_angstrom": {"N11–Al251": [3.17, 3.01, 2.14, 2.02, 2.02, 2.03, 2.07], "N11–H287": [1.01, 1.01, 1.52, 2.42, 2.46, 2.79, 3.03], "Al183–H286": [1.8, 1.74, 1.81, 2.17, 2.55, 2.85, 3.13], "Al183–H287": [3.18, 3.03, 2.28, 1.73, 1.64, 1.73, 1.84], "Al195–O237": [1.85, 1.91, 2.07, 2.57, 2.6, 2.47, 2.68], "Al208–H286": [1.69, 1.79, 2.49, 2.25, 2.43, 2.59, 3.21], "Al208–H287": [3.28, 3.2, 2.83, 2.71, 2.61, 1.73, 1.68], "Al220–O282": [2.11, 2.13, 2.64, 2.82, 2.81, 2.59, 2.67], "O237–H286": [3.14, 2.51, 2.43, 1.33, 0.97, 0.97, 0.97], "Al251–H286": [3.14, 2.87, 2.31, 2.48, 3.0, 3.49, 3.73], "H286–H287": [2.36, 2.0, 0.89, 0.94, 1.85, 2.08]}}, "r²SCAN": {"distance_along_it_angstrom": [0.0, 1.55, 3.15, 4.44, 5.51, 6.78, 8.03], "uncorrected_energy_eV": [0.0, 0.15, 0.88, 0.13, -0.07, -0.13], "lengths_angstrom": {"N11–Al251": [3.16, 2.99, 2.13, 2.02, 2.02, 2.03, 2.06], "N11–H287": [1.01, 1.01, 1.54, 2.43, 2.45, 2.78, 3.02], "Al183–H286": [1.8, 1.73, 1.81, 2.19, 2.53, 2.85, 3.12], "Al183–H287": [3.17, 3.02, 2.28, 1.72, 1.64, 1.72, 1.83], "Al195–O237": [1.86, 1.92, 2.09, 2.61, 2.61, 2.48, 2.65], "Al208–H286": [1.69, 1.8, 2.49, 2.23, 2.43, 2.58, 3.19], "Al208–H287": [3.26, 3.19, 2.83, 2.71, 2.67, 1.74, 1.68], "Al220–O282": [2.09, 2.16, 2.66, 2.83, 2.83, 2.59, 2.66], "O237–H286": [3.14, 2.5, 2.42, 0.97, 0.98, 0.97], "Al251–H286": [3.12, 2.84, 2.31, 2.48, 2.94, 3.5, 3.73], "H286–H287": [2.35, 1.99, 0.89, 0.97, 1.83, 2.09, 2.29]}}}, "hydrogen's_vibrations_in_r²SCAN": {"moving_atoms_with_all_others_held": ["H286", "H287"], "harmonic_modes_per_cm": {"start": [775, 790, 897, 1013, 1659, 3419], "top": ["502i", 558, 937, 1224, 1456, 2346], "end": [781, 801, 984, 1009, 1652, 3463]}, "zero_point_energy_to_add_eV": {"barrier": {"H": -0.126, "D": -0.089}, "reverse_barrier": {"H": -0.135, "D": -0.095}, "reaction_energy": {"H": 0.009, "D": 0.006}}}, "rates": {"about": "Estimates as (kT/h) exp(−barrier/kT), with any zero-point term above, and with no entropy or tunnelling. They are for atoms that already lie as at that end, so the supply of a reactant isn't in them. A barrier under 0.15 eV has none, nor has a path with no top between its ends, or an end that is held or that lies over a dip. The isotope ratio is from the harmonic partition functions of the modes above. An error of 0.1 eV is a factor of 18 at 125 °C, and of 6 at 400 °C.", "forward at 125 °C": {"rate_over_that_with_D_for_every_moving_H": 3.1}, "forward at 400 °C": {"spread_in_decades": 2.4, "rate_over_that_with_D_for_every_moving_H": 2.1}, "reverse at 125 °C": {"log10_per_second": {"HSE06": -3.6, "HISS": -6.1}, "spread_in_decades": 3.8, "rate_over_that_with_D_for_every_moving_H": 3.3}, "reverse at 400 °C": {"log10_per_second": {"HSE06": 3.4, "HISS": 1.9}, "spread_in_decades": 2.2, "rate_over_that_with_D_for_every_moving_H": 2.2}}, "electrons_in_HSE06": {"gap of GaN, eV": 3.21, "start": {"iao_charges": {"H286": -0.24, "H287": 0.26, "Al208": 1.18, "Al183": 1.2, "N11": -0.8}, "localised orbitals over the valence edge of GaN": [{"eV": 4.37, "spin": "both", "filling": 0.0, "largest_shares": {"H286": 0.09, "H287": 0.06, "Al208": 0.05, "Al183": 0.04}}]}, "top": {"iao_charges": {"H286": -0.11, "H287": 0.19, "Al208": 1.23, "Al183": 1.22, "Al251": 1.26, "N11": -0.87}, "localised orbitals over the valence edge of GaN": [{"eV": 4.54, "spin": "both", "filling": 0.0, "largest_shares": {"H286": 0.07, "H287": 0.06, "Al183": 0.04, "N11": 0.04}}]}, "end": {"iao_charges": {"H286": 0.38, "H287": -0.24, "Al208": 1.17, "Al183": 1.21, "Al251": 1.25, "N11": -0.86}, "localised orbitals over the valence edge of GaN": [{"eV": 4.32, "spin": "both", "filling": 0.0, "largest_shares": {"Al183": 0.11, "H287": 0.1, "Al208": 0.06, "N12": 0.03}}]}}, "ends_in_HSE06": {"start": [{"atom": "H286", "bonds_angstrom": {"Al208": 1.69, "Al183": 1.803}, "bond_angles_degrees": [129.4]}, {"atom": "H287", "bonds_angstrom": {"N11": 1.01}}, {"atom": "Al208", "bonds_angstrom": {"H286": 1.69, "O264": 1.752, "O269": 1.795, "N14": 1.812}, "bond_angles_degrees": [104.7, 106.3, 106.5, 106.9, 111.9, 119.4]}, {"atom": "Al183", "bonds_angstrom": {"O216": 1.798, "H286": 1.803, "O270": 1.836, "N12": 1.905, "O184": 1.917}}, {"atom": "Al251", "bonds_angstrom": {"O250": 1.731, "O285": 1.762, "O198": 1.784, "O219": 1.811}, "bond_angles_degrees": [89.0, 90.1, 98.6, 113.2, 128.0, 139.9]}, {"atom": "N11", "bonds_angstrom": {"H287": 1.01, "Ga29": 1.951, "Ga26": 1.96, "Ga25": 1.965}, "bond_angles_degrees": [99.6, 106.2, 109.6, 111.2, 113.6, 115.3]}], "end": [{"atom": "H286", "bonds_angstrom": {"O237": 0.968}}, {"atom": "H287", "bonds_angstrom": {"Al208": 1.681, "Al183": 1.844}, "bond_angles_degrees": [134.5]}, {"atom": "Al208", "bonds_angstrom": {"H287": 1.681, "O264": 1.77, "N14": 1.811, "O269": 1.823}, "bond_angles_degrees": [104.2, 104.9, 107.4, 108.6, 108.7, 121.7]}, {"atom": "Al183", "bonds_angstrom": {"O216": 1.803, "H287": 1.844, "O270": 1.86, "N12": 1.879, "O184": 1.942}}, {"atom": "Al251", "bonds_angstrom": {"O198": 1.813, "O285": 1.843, "O250": 1.871, "O219": 1.939, "N11": 2.067}}, {"atom": "N11", "bonds_angstrom": {"Ga29": 1.973, "Ga25": 1.991, "Ga26": 1.992, "Al251": 2.067}, "bond_angles_degrees": [96.1, 102.5, 103.0, 107.1, 122.1, 122.9]}]}, "near_atoms_in_HSE06_angstrom": {"start": {"H287": [-0.05, -0.92, 0.48], "H286": [0.55, 0.97, -0.81], "N11": [-0.02, -1.06, 1.48], "Al251": [-0.13, -2.01, -1.55], "Al183": [-0.97, 1.92, -0.61], "Ga26": [-1.4, 0.21, 2.04], "N12": [-0.91, 1.94, 1.29], "O198": [-1.69, -1.43, -0.91], "Ga29": [1.78, -0.57, 2.04], "N14": [2.16, 1.24, 1.44], "Al208": [2.13, 1.37, -0.37], "O250": [-0.1, -1.12, -3.03], "O237": [2.07, 0.9, -3.56], "O285": [1.48, -2.44, -0.97], "Ga30": [0.81, 2.49, 2.05], "O270": [-2.73, 1.43, -0.78], "O184": [-1.01, 1.82, -2.53], "Ga25": [-0.55, -2.91, 1.9], "O216": [-0.31, 3.56, -0.9], "O264": [3.16, 0.1, -0.99], "O219": [-0.65, -3.72, -1.28], "Al203": [1.56, -0.88, -3.97], "Al202": [-2.41, -3.22, -0.97], "Al257": [-1.8, -1.57, -3.59], "O269": [2.51, 3.08, -0.76], "Al179": [0.92, -4.15, -0.54], "Al236": [-0.39, 3.42, -2.69], "Al259": [1.22, 4.25, -0.38], "Al195": [3.67, 0.44, -2.74], "Ga19": [3.95, 1.77, 2.0], "O266": [3.89, -3.13], "O282": [3.99, 2.25, -2.47], "Al220": [4.42, 3.4, -0.74], "O185": [0.42, 2.08, -5.45], "Al262": [2.04, 1.38, -5.54]}, "top, those over 0.1 Å from the start": {"H287": [0.0, 0.0, 0.0], "H286": [0.06, 0.49, -0.74], "N11": [0.0, -1.1, 1.05], "Al251": [-0.11, -1.8, -0.97], "Al183": [-1.08, 1.9, -0.64], "Ga26": [-1.36, 0.13, 1.91], "O198": [-1.89, -1.47, -0.93], "Ga29": [1.75, -0.61, 1.84], "N14": [2.14, 1.21, 1.14], "Al208": [2.42, -0.74], "O250": [-0.09, -1.21, -2.7], "O237": [1.87, 0.66, -2.35], "O285": [1.61, -2.46, -0.96], "Ga30": [0.83, 2.44, 1.92], "O270": [-2.83, 1.42, -0.82], "O216": [-0.17, 3.41, -0.96], "O264": [3.72, 0.0, -0.81], "O219": [-0.6, -3.61, -1.1], "Al203": [1.53, -0.86, -3.48], "Al257": [-1.7, -1.65, -3.38], "O269": [2.7, 3.12, -0.87], "Al236": [-0.33, 3.35, -2.74], "Al259": [1.32, 4.2, -0.45], "Al195": [3.89, 0.29, -2.59], "O282": [3.97, 2.06, -2.72], "Al220": [4.48, 3.57, -0.61], "O185": [0.36, 2.16, -5.44], "Al262": [1.93, 1.48, -5.73]}, "end, those over 0.1 Å from the start": {"H287": [0.66, 1.09, -0.89], "H286": [0.66, 1.14, -3.19], "N11": [0.02, -1.14, 1.05], "Al251": [-0.08, -1.74, -0.92], "Ga26": [-1.31, 0.1, 1.87], "O198": [-1.86, -1.43, -0.97], "Ga29": [1.71, -0.62, 1.91], "Al208": [2.24, 1.38, -0.41], "O250": [-0.02, -1.2, -2.72], "O237": [0.84, -3.55], "O285": [1.61, -2.49, -0.95], "O264": [3.26, 0.04, -0.95], "O219": [-0.62, -3.59, -1.1], "Al203": [1.49, -0.97, -3.84], "Al257": [-1.67, -1.64, -3.36], "O269": [2.66, 3.12, -0.79], "Al195": [3.96, 0.28, -2.6], "O282": [3.89, 2.02, -2.68], "Al220": [4.47, 3.56, -0.58], "O185": [0.3, 2.17, -5.48], "Al262": [1.85, 1.37, -5.58]}}, "other_routes_in_r²SCAN": ["Its top lies 0.62 eV over the given one's, and in it O237–H286 also forms and H286–H287 doesn't change as named.", "Its top lies 0.61 eV over the given one's, and in it H286–H287 doesn't change as named."], "run_times": ["r²SCAN relaxation in our DFT code (285 atoms): 92 s on 16 vCPUs (AMD EPYC).", "r²SCAN single point with a search for lower states in our DFT code (285 atoms): 141 s on 16 vCPUs (AMD EPYC).", "sketches of the reaction's routes from a model of springs: 4 s on 2 vCPUs (Intel Xeon).", "searches for saddles and their ends with a learned potential, and not DFT (286 atoms): 58 s on one shared H100.", "r²SCAN single point in our DFT code, 8 runs (286 atoms): 44 to 197 s each on 16 vCPUs (AMD EPYC, Intel Xeon).", "r²SCAN relaxation of a reaction's end in our DFT code, 16 runs (286 atoms): 122 to 446 s each on 16 vCPUs (AMD EPYC, Intel Xeon).", "search of the reaction's routes with the learned potential PET-MAD (286 atoms): 1,310 s on 16 vCPUs (AMD EPYC).", "r²SCAN elastic band in our DFT code, 3 runs (286 atoms): 1,657 to 5,191 s each on 16 vCPUs (AMD EPYC, Intel Xeon).", "r²SCAN single point with a search for lower states in our DFT code, 3 runs (286 atoms): 13 s each on one H100.", "HSE06 relaxation in our DFT code (285 atoms): 342 s on 16 vCPUs (AMD EPYC).", "HSE06 single point with a search for lower states in our DFT code (285 atoms): 611 s on 32 vCPUs (AMD EPYC).", "HSE06 relaxation of a reaction's end in our DFT code, 2 runs (286 atoms): 15 to 16 s each on one H100.", "HSE06 elastic band in our DFT code (286 atoms): 135 s on one H100.", "HSE06 single point with a search for lower states in our DFT code, 3 runs (286 atoms): 38 to 40 s each on one H100.", "HISS single point with a search for lower states in our DFT code, 3 runs (286 atoms): 52 to 70 s each on one H100.", "HISS single point with a search for lower states in our DFT code (285 atoms): 607 s on 32 vCPUs (AMD EPYC).", "r²SCAN displacements of hydrogen in our DFT code, 3 runs (286 atoms): 642 to 877 s each on 16 vCPUs (Intel Xeon)."]}